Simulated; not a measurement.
{"film": "Mo3Si", "face": "Mo₃Si(110)", "precursor": "Mo(N(CH3)2)4", "co_reactants": ["Si3H8"], "about": "A calculated cycle of thermal atomic layer deposition (ALD), in growth on one face of the film itself, so it says nothing of nucleation on another material. Its values are calculated, and use a measurement only where they say so. The precursor and the process may never have been tried, and volatility wasn't calculated. * marks an adsorbed species, (g) a gas and (s) a solid. Formulas show which atoms are joined, and no multiple bonds.", "caveat": "In rev-vdW-DF2's tests of this slab with Cl, CO and an adatom, a finer k-mesh than the energies' moved an energy of adsorption by up to 0.008 eV (0.5%), a wider cell (where the site was the same) by 0.005 eV (0.3%), and more held layers by 0.05 eV (3.1%), where the percentages are of those energies' mean size.", "series": ["Thermal ALD on Mo₃Si(110) with Si3H8, in which the metal's precursor changes", "Thermal ALD on Mo₃Si(110) from Mo(N(CH3)2)4, in which the co-reactant changes", "Thermal ALD from Mo(N(CH3)2)4 and Si3H8, in which the film or its face changes"], "conditions": "Mo(N(CH3)2)4 at 10 Pa for 2 s, then Si3H8 at 100 Pa for 10 s, each followed by 5 s in vacuum.", "method": {"slab": "The slab was cut from the crystal at rev-vdW-DF2's lattice (a = 4.891 Å), and is 6.7 Å thick, with its lowest 44% of atoms held and Si outermost. In rev-vdW-DF2 it had the lowest surface energy of 15 endings of 5 low-index faces that aren't polar, each in its smallest cell, at chemical potentials midway between those of the film's equilibria with its two neighbouring solids.", "dft": "Plane-wave PAW DFT in our DFT code. Each adsorbed fragment and each step was calculated alone on a slab about 11 to 14 Å wide. Learned potentials proposed poses and paths, and rev-vdW-DF2 gave the structures and the adsorbates' harmonic vibrations. r²SCAN+rVV10, optB88-vdW and RPBE are single points on those. optB88-vdW is close kin to rev-vdW-DF2, so their agreement shows little. RPBE has no dispersion, and can leave a molecule unbound on those structures, which acts as a false barrier to its landing, so its kinetics means little for bulky precursors.", "network": "The steps were listed by rule: the loss of each ligand, the scissions of small fragments, chosen transfers of H and of ligands, and the ways to volatile products. A step outside that list may be faster. A metal complex or silane that any of our cycles doses is taken only in the pose in which it lands, even where a step makes it on the face. Some have a form that is lower by 0.2 to about 2 eV, so such a step can be far too slow. A larger ligand breaks down only by the one or two routes that a rough search with the learned potential PET-MAD found easiest, and takes H in one order. That choice matters: for one Ru precursor, adding other cycles' carbon fragments cut the growth 7 to 600 times, and the precursor's own deposition thousands of times.", "rates": "Harmonic transition-state theory, on the adsorbates' own modes less a saddle's lowest, with those under 50 cm⁻¹ raised to that, and ideal gases with their full entropy. There's no tunnelling, and equivalent paths count once. Diffusion and a molecule's landing in its adsorbed state are assumed to have no barrier. An atom joins or leaves a solid, with no barrier, as a bare adatom. On a flat face a lone one usually lies well above the solid, so the last ligand may leave more easily at a real step or island. A metal atom can also do so with one of the face's O, as at a kink, and in a further run with one halogen. Either can give etching, which may or may not be real. Where DFT's layers of a compound film's own elements, or of Al or Zn, gather into islands, atoms also pass straight between those and the solids, which can speed etching as well as growth, though a step's values are a lone adatom's. Other atoms first have to leave theirs.", "simulation": "Our own mean-field rate equations, with 15 sites a nm² and nothing fitted to measurements, ran from the clean face for up to 100 cycles. Residues can go on building up for thousands, so even a growth that isn't marked as still changing may later fall, or stop. By-products never return, one with a metal, Si or B but no C or H leaves no faster than its vapour pressure in that functional allows (where it isn't also a reactant, and the calculated solids and 100 Pa of O2 can make it up; RPBE's is often many powers of ten above the others', and can give false etching), and the face keeps its structure. In a cycle, residues stay on top and block the face, and a solid that their chemical potentials favour is only noted. The precursor was also run by itself, on the steps that all its cycles on this face share, and once more with its metal's carbides, nitrides, oxides and phosphides free to grow and one atomic layer of the film within reach. Any carbon of its own can also become graphite, with no barrier, in a third such run, and in no other. In those three its own O, and its N except on a nitride, are crowded as its other fragments are. No other solid has a surface of its own, so the model can miss the growth of an oxide that ends a real window. The cycles ended sooner only where they repeated exactly, or were very slow to integrate. Any others are marked as still changing if their deposit varied by over 5% plus 0.005 atoms a nm² in the last 30, unless they swing. A swing's mean can depend on the time steps. The metal and each calculated compound of the film's two elements can grow, with no barrier to nucleation or to mixing, though a bare metal atom reaches a compound only through its pure solid, and one atomic layer of the earlier film can react in each cycle, or in the whole of a reactant's run by itself. Many windows rest on that depth. Si or B that nothing takes up stays adsorbed, so its dose limits itself by assumption. Bare foreign adatoms that are under 1e-20 a site name no solid, unless the face also holds islands of them, or bare carbon chains.", "crowding": "A fragment's binding weakens as in DFT's layers of it, or of one with the same two or more atoms other than H, and steeply beyond the densest, which a small cell can make too sharp for a large ligand. Any other, and NH3, is raised by the layer's spreading pressure times its van der Waals footprint, and if it's volatile by at most its binding. Any attraction in DFT's layers is left out, unless single atoms gather into islands. A gas with a calculated vapour pressure counts as volatile above 1e-4 Pa, a sharp switch that can itself start or stop the growth. Only this cycle's own layers lend their curves, so another cycle on this face may crowd the same fragment differently. A molecule that may lie on top of the layer takes almost no room, so one that evaporates slowly can pile up past a layer. A metal complex's saddle is raised as its reactants are, and any other by the mean of its two sides. There are no hydrogen bonds between unlike species, so NH3 and H2O are hindered too much. In 5678 of our rev-vdW-DF2 calculations of a fragment or a saddle in a layer of another, made after this rule was chosen, the mean rise was 0.52 eV, and 0.80 eV by this rule, whose mean error was 0.50 eV (77% of the rises' mean size). 40% of those layers were of O, CO, Cl or F, and 75% on pure metals. A full layer can jam, since a step's products need their whole size in it, which can give a false lack of growth. Growth can be very sensitive to those sizes: making one residue 7% smaller cut one cycle's a hundredfold, and giving fragments that differ only in H their own sizes, in place of one, moved some onsets by over 200 K, in several functionals alike. The model also assumes that H crowds only H, that bare metal atoms crowd only each other, that a co-reactant's own O, N, halogen, Si, B, Al or Zn species crowd only each other (but for O beside a halide or oxide precursor), and that all the rest crowd each other. In DFT's layers those groups do crowd each other. The assumption stands in for a real layer's defects and for reactions on top of it, so the groups' amounts can add up to more than a real face holds. One further run has a single group. Where a layer was calculated in two cells, and its lone fragment binds more strongly in the wider one than in the narrower, that gain is left out, as is any smaller repulsion."}, "checks_against_measurements": ["This model missed our pass mark against published processes (70% of each outcome right, and temperatures within 50 K, better than guessing their median and 75% in order). So did an earlier version, whose cases guided its changes. It ran at its own doses, on flat faces, and is fitted to no case, but wasn't built blind to any. Growth counted, self-limited or not, at any temperature that the paper tried, unless one foreign solid stayed favoured. The figures are rev-vdW-DF2's. Its new cases are too few for a pass. Of 6 processes that grew the metal, it grew it in 3, but all of those are just old cases with one more dose. In 6 that grew an oxide or a nitride, it grew no metal, but nothing else either. For 7 precursors, its temperatures of decomposition were a mean 219 K from the published ones (42% of the absolute temperature; +162 K with its sign), or 120 K (23%; +40 K) if their carbon can become graphite, against 85 K for guessing their median. Many of the published ones are only upper bounds, and one is disputed. On the old cases, which are no test of the changes, it grew the metal in 19 of the 24 that did (RPBE in 4, and rev-vdW-DF2 in 2 if every adsorbate crowds every other), and wrongly in 3 of the 11 that didn't. It was off by 78 K (16%; +58 K) in 18 lowest reported temperatures of growth, against 47 K for guessing, and by 267 K (50%; +255 K) in 8 of decomposition, or 126 K (24%; +37 K) with graphite, against 86 K. Temperatures outside 50 to 650 °C count as those ends, and without graphite 9 of the 15 precursors didn't decompose below 650 °C. Most of the processes that grew the metal burn the ligands of Ru, Rh or Ir, and none confirms the model's growth from a chloride, or of a silicide or an aluminide.", "Against the tabulated enthalpies of 26 whole reactions of 12 precursors (halides, carbonyls and RuO₄), for each molecule of precursor, the mean absolute error was 1.57 eV (47% of the mean size) in rev-vdW-DF2, 1.59 (47%) in r²SCAN+rVV10, 1.94 (57%) in optB88-vdW and 1.76 (52%) in RPBE. Every one was too far uphill in every method, so the methods' spread doesn't show this error. VASP repeated three of them in all but RPBE, and was a further 0.05 to 0.36 eV uphill (2% to 13% of the error). In rev-vdW-DF2, 93 differences between them of over 0.3 eV (5.1 on average) were 15% off, and 95% had the right sign. So rev-vdW-DF2 missed our pass mark (0.5 eV and 15%). For 3 that burn two precursors' ligands, the mean absolute error was 5.53 eV (8.9% of the mean size) in rev-vdW-DF2, 4.46 (7.1%) in r²SCAN+rVV10, 5.67 (9.1%) in optB88-vdW and 4.88 (7.8%) in RPBE. So rev-vdW-DF2 missed our pass mark (the same).", "Against 15 barriers of small molecules on Ru, Rh, Ir and NiAl, derived from measurements (three are those of functionals that match molecular beams, one of them RPBE), the mean absolute error was 0.41 eV (46% of the mean size) in rev-vdW-DF2, 0.50 (55%) in r²SCAN+rVV10, 0.35 (39%) in optB88-vdW and 0.16 (18%) in RPBE. On average rev-vdW-DF2 put the 7 from the gas 0.56 eV (77%) too low, the 5 splittings on the surface 0.29 eV (31%) too low and the 3 recombinations 0.28 eV (22%) too high. In rev-vdW-DF2, 29 differences between them of over 0.2 eV (0.87 on average) were 58% off, and 86% had the right sign. So rev-vdW-DF2 missed our pass mark (0.2 eV and 25%, with differences under 50% off and 85% right in sign). RPBE met it. Trends between faces are barely tested. No measured case had a halogen, a precursor or a large ligand, or was on Mo or a silicide.", "Against 9 binding energies of H, O and small molecules on Ru, Rh and Ir, derived from measurements, the mean absolute error was 0.33 eV (29% of the mean size) in rev-vdW-DF2, 0.49 (43%) in r²SCAN+rVV10, 0.33 (29%) in optB88-vdW and 0.29 (25%) in RPBE. In rev-vdW-DF2, all of them were too strong. RPBE's error is mostly that of NH₃ and two alkanes, which it binds too weakly or not at all. In rev-vdW-DF2, 7 differences between them of over 0.2 eV (0.61 on average) were 25% off, and 100% had the right sign. So rev-vdW-DF2 missed our pass mark (0.2 eV and 25%, with differences under 50% off and 85% right in sign). Trends between faces are barely tested. No measured case had a halogen, a precursor or a large ligand, or was on Mo or a compound."], "this_network": {"fragments": 61, "steps": {"with a saddle": 95, "with no saddle on their lowest proposed path": 1, "with an estimated top": 1}, "layers": 16}, "how_steps_are_given": "Each functional's list is the reaction energy and the barrier (electronic, in eV), and log10 of the rate constant per second at 200, 300 and 400 °C. All are for the bare face, and count from reactants that lie apart, so crowding changes them. A rate is the constant times each reactant's coverage, and a landing's is for one site at its dose's pressure. The bonds and the prefactor are rev-vdW-DF2's, and the prefactor goes with the electronic barrier at 300 °C. The lists of fastest steps rank only scissions, chosen transfers and desorption, and not additions or most other reverse steps, which may be faster.", "cycle": {"simulation": "rev-vdW-DF2's at 150 °C", "outcome": "unlimited growth, off the film's composition, with solid Si3N4 favoured", "its last cycle's balance for each Mo atom, to two figures, without traces but with side reactions, which an endless supply of gas can make huge": "Mo(N(CH3)2)4(g) + 0.67 Si3H8(g) → MoSi2(s) + 4 CH3NCH2(g) + 4.7 H2(g)", "route": "One closed route along that cycle's net flows, for one unit of MoSi2. Others run beside it, so its net reaction needn't be the balance.", "net": {"reaction": "Mo(N(CH3)2)4(g) + 2/3 Si3H8(g) → MoSi2(s) + 4 CH3NCH2(g) + 14/3 H2(g)", "electronic energy, and free energy at 200, 300 and 400 °C with each gas at 1 bar, in eV": {"rev-vdW-DF2": [1.31, -3.8, -4.69, -5.6], "r²SCAN+rVV10": [1.76, -3.34, -4.24, -5.15], "optB88-vdW": [1.86, -3.25, -4.15, -5.05], "RPBE": [0.81, -4.29, -5.19, -6.1]}, "agreement": "The functionals agree on the sign at 300 °C, where they differ by up to 1.04 eV, or 23% of its mean size.", "by_other_methods": {"about": "Enthalpy at 298 K, partly from measurement. The gases and the solid's free atoms are in each method, in Gaussians, with rev-vdW-DF2's vibrations. The atoms condense by their elements' measured enthalpies of sublimation (CRC Handbook, 2000), and a compound forms from its elements in rev-vdW-DF2. It has no spin–orbit coupling, whose lowering of a heavy atom would put deposition further downhill. No rate or simulation uses it. Against the tabulated enthalpies of 12 reductions of gaseous halides and oxides by H₂, the mean absolute error was 0.46 eV (20% of the mean size) in ωB97M-V, 0.55 (23%) in ωB97M(2) and 0.35 (15%) in CCSD(T). So ωB97M-V missed our pass mark (0.5 eV and 15%). On the 26 reactions by which the slabs' methods were checked, the mean absolute error was 0.72 eV (21% of the mean size) in ωB97M-V, 0.85 (25%) in ωB97M(2) and 0.32 (9.4%) in CCSD(T). On the 3 that burn ligands, the mean absolute error was 1.68 eV (2.7% of the mean size) in ωB97M-V, 1.68 (2.7%) in ωB97M(2) and 0.32 (2.1%) in CCSD(T) (on the 1 that gave a value). No scored case had Rh or Ir.", "enthalpy_at_25_°C_eV": {"CCSD(T)": -0.2, "ωB97M-V": -0.05, "ωB97M(2)": 0.31}}}, "doses": [{"dose": "Mo(N(CH3)2)4", "sum": "Mo(N(CH3)2)4(g) + 2 Si* → MoSi2(s) + 4 CH3NCH2(g) + 2 H2(g)", "steps": [{"step": "Mo(N(CH3)2)4(g) → Mo(N(CH3)2)4*", "rev-vdW-DF2": [-1.25, 0.0, 3.7, 3.6, 3.6], "r²SCAN+rVV10": [-1.39, 0.0, 3.7, 3.6, 3.6], "optB88-vdW": [-1.39, 0.0, 3.7, 3.6, 3.6], "RPBE": [-0.08, 0.0, -1.2, -1.0, -0.9]}, {"step": "Mo(N(CH3)2)4* → Mo(CH3NCH2)(N(CH3)2)3* + H*", "rev-vdW-DF2": [-1.82, 0.0, 13.0, 13.1, 13.1], "r²SCAN+rVV10": [-1.84, 0.0, 13.0, 13.1, 12.3], "optB88-vdW": [-1.57, 0.0, 12.7, 11.8, 11.3], "RPBE": [0.13, 1.44, -6.3, -3.8, -2.0], "bonds_at_the_saddle": "C–H 1.47 Å", "log10_prefactor": 13.1}, {"step": "Mo(CH3NCH2)(N(CH3)2)3* → Mo(N(CH3)2)3* + CH3NCH2*", "rev-vdW-DF2": [-1.02, 0.27, 9.9, 10.5, 10.9], "r²SCAN+rVV10": [-0.93, 0.32, 9.4, 10.1, 10.5], "optB88-vdW": [-1.07, 0.23, 10.4, 10.9, 11.2], "RPBE": [-1.14, 0.06, 12.1, 12.3, 12.4], "bonds_at_the_saddle": "Mo–C 3.26 Å", "log10_prefactor": 12.9}, {"step": "Mo(N(CH3)2)3* → Mo(N(CH3)2)2* + N(CH3)2*", "rev-vdW-DF2": [-0.46, 0.42, 8.9, 9.7, 10.2], "r²SCAN+rVV10": [-0.5, 0.33, 9.8, 10.5, 10.9], "optB88-vdW": [-0.3, 0.5, 8.0, 9.0, 9.6], "RPBE": [-0.39, 0.3, 10.1, 10.7, 11.1], "bonds_at_the_saddle": "Mo–N 3.03 Å", "log10_prefactor": 13.3}, {"step": "Mo(N(CH3)2)2* → Mo(CH3NCH2)(N(CH3)2)* + H*", "rev-vdW-DF2": [0.15, 0.99, 4.3, 5.9, 7.0], "r²SCAN+rVV10": [0.16, 1.01, 4.1, 5.7, 6.9], "optB88-vdW": [0.22, 1.05, 3.6, 5.3, 6.5], "RPBE": [0.27, 0.79, 6.3, 7.6, 8.5], "bonds_at_the_saddle": "C–H 1.68 Å", "log10_prefactor": 14.6}, {"step": "Mo(CH3NCH2)(N(CH3)2)* → Mo(N(CH3)2)* + CH3NCH2*", "rev-vdW-DF2": [0.55, 1.2, 1.9, 4.0, 5.5], "r²SCAN+rVV10": [0.63, 1.23, 1.5, 3.7, 5.3], "optB88-vdW": [0.56, 1.17, 2.1, 4.2, 5.7], "RPBE": [0.55, 0.97, 4.3, 6.1, 7.3], "bonds_at_the_saddle": "Mo–N 3.11 Å", "log10_prefactor": 14.5}, {"step": "Mo(N(CH3)2)* → Mo(CH3NCH2)* + H*", "rev-vdW-DF2": [0.37, 0.87, 6.3, 7.6, 8.6], "r²SCAN+rVV10": [0.39, 0.9, 5.9, 7.3, 8.3], "optB88-vdW": [0.46, 0.92, 5.7, 7.2, 8.2], "RPBE": [0.49, 0.63, 8.6, 9.4, 9.9], "bonds_at_the_saddle": "C–H 1.70 Å", "log10_prefactor": 15.3}, {"step": "Mo(CH3NCH2)* → Mo* + CH3NCH2*", "rev-vdW-DF2": [0.45, 1.09, 1.5, 3.4, 4.8], "r²SCAN+rVV10": [0.52, 1.17, 0.5, 2.7, 4.2], "optB88-vdW": [0.45, 1.05, 1.8, 3.7, 5.1], "RPBE": [0.58, 1.16, 0.6, 2.8, 4.2], "bonds_at_the_saddle": "Mo–N 2.86 Å", "log10_prefactor": 13.0}, {"step": "N(CH3)2* → CH3NCH2* + H*", "rev-vdW-DF2": [0.37, 0.94, 4.1, 5.6, 6.6], "r²SCAN+rVV10": [0.41, 1.01, 3.3, 5.0, 6.1], "optB88-vdW": [0.44, 1.02, 3.2, 4.9, 6.1], "RPBE": [0.55, 1.06, 2.8, 4.6, 5.8], "bonds_at_the_saddle": "C–H 1.56 Å", "log10_prefactor": 13.9}, {"step": "CH3NCH2* → CH3NCH2(g)", "times": "4", "rev-vdW-DF2": [1.68, 1.68, 1.1, 4.0, 6.1], "r²SCAN+rVV10": [1.74, 1.74, 0.4, 3.5, 5.6], "optB88-vdW": [1.66, 1.66, 1.2, 4.1, 6.2], "RPBE": [0.68, 0.68, 11.7, 12.8, 13.1], "log10_prefactor": 18.8}, {"step": "2 H* → H2*", "times": "2", "rev-vdW-DF2": [-0.2, 0.04, 13.0, 13.1, 13.1], "r²SCAN+rVV10": [-0.16, 0.1, 13.0, 13.1, 13.1], "optB88-vdW": [-0.27, 0.0, 13.0, 13.1, 13.1], "RPBE": [-0.3, 0.0, 13.0, 13.1, 13.1], "bonds_at_the_saddle": "H–H 1.39 Å", "log10_prefactor": 13.4}, {"step": "H2* → H2(g)", "times": "2", "rev-vdW-DF2": [0.38, 0.38, 11.6, 12.2, 12.5], "r²SCAN+rVV10": [0.45, 0.45, 10.9, 11.5, 12.0], "optB88-vdW": [0.32, 0.32, 12.2, 12.6, 12.9], "RPBE": [0.16, 0.16, 13.0, 13.1, 13.1], "log10_prefactor": 15.5}, {"step": "Mo* → Mo(s)", "reaction_energy_eV": {"rev-vdW-DF2": -1.19, "r²SCAN+rVV10": -1.27, "optB88-vdW": -1.19, "RPBE": -1.09}}, {"step": "1/2 Mo(s) + Si* → 1/2 MoSi2(s)", "times": "2", "reaction_energy_eV": {"rev-vdW-DF2": -0.33, "r²SCAN+rVV10": -0.4, "optB88-vdW": -0.3, "RPBE": -0.4}}]}, {"dose": "Si3H8", "sum": "2/3 Si3H8(g) → 8/3 H2(g) + 2 Si*", "steps": [{"step": "Si3H8(g) → Si3H8*", "times": "2/3", "rev-vdW-DF2": [-2.16, 0.0, 4.9, 4.9, 4.8], "r²SCAN+rVV10": [-2.26, 0.0, 4.9, 4.9, 4.8], "optB88-vdW": [-1.95, 0.0, 4.9, 4.9, 4.8], "RPBE": [-0.95, 0.0, 4.9, 4.9, 4.8]}, {"step": "Si3H8* → SiH3SiH2SiH2* + H*", "times": "2/3", "rev-vdW-DF2": [-0.06, 0.17, 11.9, 12.2, 12.4], "r²SCAN+rVV10": [-0.14, 0.2, 11.6, 12.0, 12.2], "optB88-vdW": [0.04, 0.17, 12.0, 12.2, 12.4], "RPBE": [-0.05, 0.17, 11.9, 12.2, 12.4], "bonds_at_the_saddle": "Si–H 2.36 Å", "log10_prefactor": 13.7}, {"step": "SiH3SiH2SiH2* → SiH3SiH2* + SiH2*", "times": "2/3", "note": "In DFT further bonds parted beyond its top.", "rev-vdW-DF2": [-0.96, 0.3, 9.3, 9.8, 10.1], "r²SCAN+rVV10": [-1.04, 0.24, 10.1, 10.4, 10.6], "optB88-vdW": [-0.83, 0.47, 7.6, 8.3, 8.9], "RPBE": [-0.8, 0.47, 7.5, 8.3, 8.9], "bonds_at_the_saddle": "Si–Si 2.68 Å", "log10_prefactor": 12.5}, {"step": "SiH3SiH2* → SiH2* + SiH3*", "times": "2/3", "rev-vdW-DF2": [-0.24, 0.4, 8.7, 9.5, 10.0], "r²SCAN+rVV10": [-0.28, 0.42, 8.6, 9.4, 9.9], "optB88-vdW": [-0.19, 0.39, 8.8, 9.6, 10.1], "RPBE": [-0.2, 0.42, 8.6, 9.4, 9.9], "bonds_at_the_saddle": "Si–Si 3.31 Å", "log10_prefactor": 13.0}, {"step": "SiH3* → SiH2* + H*", "times": "2/3", "rev-vdW-DF2": [0.09, 0.1, 11.9, 12.1, 12.3], "r²SCAN+rVV10": [0.13, 0.13, 11.4, 11.7, 12.0], "optB88-vdW": [0.1, 0.1, 11.8, 12.0, 12.2], "RPBE": [0.14, 0.14, 11.3, 11.6, 11.9], "bonds_at_the_saddle": "Si–H 2.32 Å", "log10_prefactor": 13.0}, {"step": "SiH2* → SiH* + H*", "times": "2", "rev-vdW-DF2": [0.23, 0.23, 10.7, 11.2, 11.5], "r²SCAN+rVV10": [0.19, 0.19, 11.1, 11.5, 11.8], "optB88-vdW": [0.29, 0.29, 10.1, 10.6, 11.1], "RPBE": [0.28, 0.28, 10.1, 10.7, 11.1], "bonds_at_the_saddle": "Si–H 2.43 Å", "log10_prefactor": 13.2}, {"step": "SiH* → Si* + H*", "times": "2", "rev-vdW-DF2": [0.02, 0.29, 10.3, 10.8, 11.1], "r²SCAN+rVV10": [0.04, 0.39, 9.2, 9.9, 10.3], "optB88-vdW": [0.14, 0.35, 9.6, 10.2, 10.6], "RPBE": [0.16, 0.37, 9.5, 10.1, 10.5], "bonds_at_the_saddle": "Si–H 1.86 Å", "log10_prefactor": 13.3}, {"step": "2 H* → H2*", "times": "8/3", "values": "as above"}, {"step": "H2* → H2(g)", "times": "8/3", "values": "as above"}]}]}, "competing_reactions": {"fastest_steps_of_each_reactant_and_ligand": {"Mo(N(CH3)2)4*": [{"step": "Mo(N(CH3)2)4* → Mo(CH3NCH2)(N(CH3)2)3* + H*", "values": "as above"}, {"step": "Mo(N(CH3)2)4* → Mo(N(CH3)2)3* + N(CH3)2*", "note": "Its lowest proposed path had no saddle. Any further barrier is the height of a pose on that path over the lowest one.", "rev-vdW-DF2": [-3.2, 0.24, 10.7, 11.2, 11.6], "r²SCAN+rVV10": [-3.18, 0.24, 10.7, 11.3, 11.6], "optB88-vdW": [-3.08, 0.24, 10.7, 11.2, 11.6], "RPBE": [-1.55, 0.52, 7.7, 8.7, 9.5], "log10_prefactor": 13.3}, {"step": "Mo(N(CH3)2)4* → Mo(N(CH3)2)4(g)", "rev-vdW-DF2": [1.25, 1.25, 5.4, 7.5, 8.9], "r²SCAN+rVV10": [1.39, 1.39, 3.9, 6.3, 7.9], "optB88-vdW": [1.39, 1.39, 3.9, 6.2, 7.9], "RPBE": [0.08, 0.08, 13.0, 13.1, 13.1], "log10_prefactor": 18.5}], "Si3H8*": [{"step": "Si3H8* → SiH3SiH2SiH2* + H*", "values": "as above"}, {"step": "Si3H8* → SiH3SiHSiH3* + H*", "rev-vdW-DF2": [-0.19, 0.43, 9.0, 9.8, 10.3], "r²SCAN+rVV10": [-0.28, 0.39, 9.5, 10.2, 10.7], "optB88-vdW": [-0.1, 0.49, 8.4, 9.2, 9.9], "RPBE": [-0.27, 0.53, 7.9, 8.9, 9.6], "bonds_at_the_saddle": "Si–H 2.11 Å", "log10_prefactor": 13.6}, {"step": "Si3H8* → SiH3SiH2* + SiH3*", "rev-vdW-DF2": [-1.11, 0.46, 7.8, 8.8, 9.4], "r²SCAN+rVV10": [-1.31, 0.47, 7.7, 8.6, 9.3], "optB88-vdW": [-0.89, 0.43, 8.1, 9.0, 9.6], "RPBE": [-1.0, 0.39, 8.6, 9.3, 9.9], "bonds_at_the_saddle": "Si–Si 3.30 Å", "log10_prefactor": 12.8}, {"step": "Si3H8* → Si3H8(g)", "rev-vdW-DF2": [2.16, 2.16, -3.7, 0.3, 3.1], "r²SCAN+rVV10": [2.26, 2.26, -4.7, -0.5, 2.3], "optB88-vdW": [1.95, 1.95, -1.4, 2.2, 4.7], "RPBE": [0.95, 0.95, 9.2, 11.0, 12.1], "log10_prefactor": 19.3}], "N(CH3)2*": [{"step": "N(CH3)2* → CH3NCH2* + H*", "values": "as above"}]}, "the_precursor_alone": {"about": "One dose and purge of the precursor on the clean face at 400 °C, in rev-vdW-DF2's simulation.", "gases_given_off_less_taken_up_per_nm2": {"CH3NCH2(g)": 99, "H2(g)": 81, "Mo(N(CH3)2)4(g)": -28, "HCN(g)": 12, "N2(g)": 0.17}, "left_on_each_nm2": {"C2*": 6.5, "C*": 0.072}, "one_of_its_routes": "Mo(N(CH3)2)4(g) → Mo(s) + 4 CH3NCH2(g) + 2 H2(g)", "steps": [{"step": "Mo(N(CH3)2)4(g) → Mo(N(CH3)2)4*", "values": "as above"}, {"step": "Mo(N(CH3)2)4* → Mo(CH3NCH2)(N(CH3)2)3* + H*", "values": "as above"}, {"step": "Mo(CH3NCH2)(N(CH3)2)3* → Mo(N(CH3)2)3* + CH3NCH2*", "values": "as above"}, {"step": "Mo(N(CH3)2)3* → Mo(N(CH3)2)2* + N(CH3)2*", "values": "as above"}, {"step": "Mo(N(CH3)2)2* → Mo(N(CH3)2)* + N(CH3)2*", "rev-vdW-DF2": [0.33, 0.72, 7.1, 8.4, 9.4], "r²SCAN+rVV10": [0.38, 0.77, 6.5, 7.9, 8.9], "optB88-vdW": [0.34, 0.66, 7.8, 9.0, 9.8], "RPBE": [0.28, 0.3, 10.1, 10.7, 11.2], "bonds_at_the_saddle": "Mo–N 3.13 Å", "log10_prefactor": 14.7}, {"step": "Mo(N(CH3)2)* → Mo(CH3NCH2)* + H*", "values": "as above"}, {"step": "Mo(CH3NCH2)* → Mo* + CH3NCH2*", "values": "as above"}, {"step": "N(CH3)2* → CH3NCH2* + H*", "times": "2", "values": "as above"}, {"step": "CH3NCH2* → CH3NCH2(g)", "times": "4", "values": "as above"}, {"step": "2 H* → H2*", "times": "2", "values": "as above"}, {"step": "H2* → H2(g)", "times": "2", "values": "as above"}, {"step": "Mo* → Mo(s)", "values": "as above"}]}, "by_thermodynamics": {"about": "Each reactant's most favourable overall reaction by itself or with the film, whatever its rate, among the calculated solids and this network's gases, by rev-vdW-DF2's free energy at 300 °C.", "Mo(N(CH3)2)4": {"reaction": "15/2 Mo3Si(s) + Mo(N(CH3)2)4(g) → 3/2 Mo5Si3(s) + Si3N4(s) + 8 Mo2C(s) + 12 H2(g)", "electronic energy, and free energy at 200, 300 and 400 °C with each gas at 1 bar, in eV": {"rev-vdW-DF2": [-5.75, -14.14, -15.34, -16.57], "r²SCAN+rVV10": [-4.56, -12.96, -14.15, -15.38], "optB88-vdW": [-6.26, -14.66, -15.85, -17.08], "RPBE": [-2.05, -10.44, -11.64, -12.87]}, "agreement": "The functionals agree on the sign at 300 °C, where they differ by up to 4.21 eV, or 30% of its mean size."}, "Si3H8": {"reaction": "15/4 Mo3Si(s) + Si3H8(g) → 9/4 Mo5Si3(s) + 4 H2(g)", "electronic energy, and free energy at 200, 300 and 400 °C with each gas at 1 bar, in eV": {"rev-vdW-DF2": [-2.97, -4.46, -4.73, -5.01], "r²SCAN+rVV10": [-3.02, -4.5, -4.78, -5.05], "optB88-vdW": [-2.47, -3.95, -4.23, -4.51], "RPBE": [-2.47, -3.95, -4.23, -4.51]}, "agreement": "The functionals agree on the sign at 300 °C, where they differ by up to 0.55 eV, or 12% of its mean size."}}, "decomposition_in_the_gas": {"method": "Single points in Gaussian bases in our DFT code, on PBE0-D3(BJ) structures, for the single steps that a search with the learned potential OrbMol-v2 found likeliest. Saddles have transition-state theory's rates, and bonds that break without one a ceiling, from rejoining at every collision. The rates are for 10 Pa of the vapour in 100 Pa of N2, and are forward ones alone, so less is lost where the products rejoin. Surfaces, chains and routes of several steps aren't counted, and can be far faster. Against 5 measured rates of silanes' and aluminium alkyls' eliminations at high pressure, the rates were off by a mean factor of 18.1 in ωB97M-V, 19.8 in PBE0-D3(BJ) and 86.0 in r²SCAN-D4. As free-energy barriers, in ωB97M-V, 8 differences between them of over 0.2 eV (0.68 on average) were 29% off, and 100% had the right sign. So ωB97M-V missed our pass mark (tenfold, with differences under 50% off and 85% right in sign). No transition metal's rate was checked, nor the slowing at low pressure. These rates aren't in the simulation.", "Mo(N(CH3)2)4": {"fastest_at_400_°C": "Mo(N(CH3)2)4 → Mo(N(CH3)2)3(CH3N) + CH3", "log10 of a ceiling on the calculated channels' forward rate per second at 200, 300 and 400 °C": {"ωB97M-V": [-1.0, 2.5, 5.1], "PBE0-D3(BJ)": [0.7, 4.1, 6.2], "r²SCAN-D4": [4.8, 6.6, 6.8], "ωB97M(2)": [0.7, 4.1, 6.2]}}, "Si3H8": {"fastest_at_400_°C": "Si3H8 → SiH3SiH + SiH4", "log10 of a ceiling on the calculated channels' forward rate per second at 200, 300 and 400 °C": {"ωB97M-V": [-6.4, -2.3, 0.6], "PBE0-D3(BJ)": [-8.8, -4.2, -1.2], "r²SCAN-D4": [-8.9, -4.2, -1.1], "ωB97M(2)": [-6.9, -2.7, 0.2], "CCSD(T)": [-7.0, -2.7, 0.2]}}}}, "simulated_growth": {"about": "Simulated every 25 °C. Growth is the metal's atoms a nm² in the last cycle, and counts from 0.15. It's unlimited, as in chemical vapour deposition, if it's over 30 or if a dose of the precursor by itself still deposits over a quarter as much after 200 to 1,900 s of it, on the shared steps, which lack any traps or routes that this cycle's add. That deposit may then still be changing, by tenfold or more. What one reactant deposits otherwise is named at about that share, and etching is a net loss of the metal. Such rates assume an endless supply of gas. Self-limited growth needn't be saturated, since the cycle may clear the residues that stop a reactant by itself. A window is where growth is self-limited, the metal's share of the deposit is within 9 at.% of the film's, the precursor doesn't go on depositing with its residues, and no foreign solid is named. One is named only if it's favoured at the end of every dose (in unlimited growth, of the precursor's), among the elements and the incomplete set of compounds, nearly all binary, that were calculated. The face also has to hold over one atom a nm² of each of its foreign elements, even if only in whole ligands, so a solid may be favoured within a window too. Of several, the one that gains most for each of its atoms is named, though another may be more stable. All four functionals put every checked deposition from a halide, a carbonyl or RuO4 too far uphill, by about half of its enthalpy's mean size, so a lack of growth, or etching, may be false even where they agree.", "doubt": "Any metal from the precursor by itself grows at this compound face's rates, though it would soon cover the face, so such growth may be false. The precursor's carbon has no sink in the model's main runs, so any that stays shuts the face, and limits the growth by assumption. A lack of deposition by the precursor alone, or a window's upper end, is therefore no sign that it's stable. In the other limit, if its carbon can also become graphite with no barrier, which may be too easy, the precursor alone first goes on depositing at 100 °C in rev-vdW-DF2. Only bare C atoms and chains become graphite, so any other fragments can jam the face, and delay that by over 100 K.", "rev-vdW-DF2": {"outcomes": {"50 to 100 °C": "no growth of Mo3Si, with solid Si3N4 favoured", "125 °C": "no growth of Mo3Si, with solid Si3N4 favoured; the precursor by itself deposits more if its residues can form Mo2N", "150 to 175 °C": "unlimited growth, off the film's composition, with solid Si3N4 favoured", "200 °C": "unlimited growth, off the film's composition, with solid C favoured", "225 to 275 °C": "unlimited growth, off the film's composition, with solid C favoured; the precursor by itself deposits more if its residues can form MoC", "300 to 375 °C": "unlimited growth, off the film's composition, with solid C favoured; the precursor by itself deposits more if its residues can form Mo2C", "400 to 650 °C": "unlimited growth, off the film's composition, with solid C favoured; the precursor by itself deposits more if its residues can form MoC"}, "°C": [100, 150, 200, 250, 300, 350, 400], "Mo in a cycle": [0.13, 0.32, 1.2, 1.8, 1.5, 1.7, 2.1], "Si in a cycle": [0.26, 0.64, 2.4, 3.5, 2.9, 3.4, 4.3], "Mo from the precursor alone, with no sink for its carbon": [0.11, 0.32, 0.59, 0.82, 0.97, 1.3, 1.7], "the same if its residues can form solids": [0.12, 0.37, 0.66, 3.1, 12, 38, 140], "Mo from the precursor alone, if its residues can form solids, and its carbon graphite, with no barrier": [0.19, 5.4, 92, 1300, 13000, 49000, 76000], "still_changing_in_the_last_cycle": "125 to 375 °C", "earlier_cycles_that_did_grow_where_the_last_doesn't,_if_ten_or_more": {"100 °C": 44, "125 °C": 78}, "C left in broken ligands by its first dose": [5.2, 8.7, 12, 13, 12, 12, 13], "at_125_°C_where_the_cycles_give_no_growth": {"left_on_each_nm2": {"Si*": 16, "C2*": 5.2, "N*": 4.2}, "most_limiting_step": "Mo(CH3NCH2)(N(CH3)2)* → Mo(N(CH3)2)* + CH3NCH2*, in the dose and purge of Mo(N(CH3)2)4. Its barrier on the bare face is 1.20 eV. Made ten times faster both ways, it raises the growth a few cycles later from 0.14 to 0.23, the most of 22 tried that pile up no residue. Over the last 20 of 200 more cycles the mean growth is 0.18 with that haste, and 0.11 without."}}, "r²SCAN+rVV10": {"outcomes": {"50 to 175 °C": "no growth of Mo3Si, with solid Si3N4 favoured", "200 °C": "unlimited growth, off the film's composition, with solid Si3N4 favoured", "225 °C": "unlimited growth, off the film's composition, with solid SiC favoured", "250 to 275 °C": "unlimited growth, off the film's composition, with solid SiC favoured; the precursor by itself deposits more if its residues can form MoC", "300 to 450 °C": "unlimited growth, off the film's composition, with solid SiC favoured; the precursor by itself deposits more if its residues can form Mo2C", "475 to 650 °C": "unlimited growth, off the film's composition, with solid SiC favoured; the precursor by itself deposits more if its residues can form MoC"}, "°C": [100, 150, 200, 250, 300, 350, 400], "Mo in a cycle": [0.056, 0.062, 0.5, 0.96, 1.8, 1.5, 0.61], "Si in a cycle": [0.11, 0.12, 1.0, 1.9, 3.7, 2.9, 1.2], "Mo from the precursor alone, with no sink for its carbon": [0.025, 0.061, 0.41, 0.51, 1.2, 0.71, 0.5], "the same if its residues can form solids": [0.026, 0.078, 0.41, 1.0, 3.9, 15, 30], "Mo from the precursor alone, if its residues can form solids, and its carbon graphite, with no barrier": [0.059, 0.014, 34, 490, 5200, 36000, 100000], "still_changing_in_the_last_cycle": "125 to 250 and 325 to 575 °C", "earlier_cycles_that_did_grow_where_the_last_doesn't,_if_ten_or_more": {"125 °C": 10, "150 °C": 12, "175 °C": 65}, "C left in broken ligands by its first dose": [4.7, 8.5, 9.0, 13, 14, 13, 12], "at_175_°C_where_the_cycles_give_no_growth": {"left_on_each_nm2": {"Si*": 17, "C2*": 5.5, "N*": 4.0}, "most_limiting_step": "Mo(CH3NCH2)(N(CH3)2)* → Mo(N(CH3)2)* + CH3NCH2*, in the dose and purge of Mo(N(CH3)2)4. Its barrier on the bare face is 1.23 eV. Made ten times faster both ways, it raises the growth a few cycles later from 0.12 to 0.25, the most of 24 tried that pile up no residue. Over the last 20 of 200 more cycles the mean growth is 0.12 with that haste, and 0.058 without."}}, "optB88-vdW": {"outcomes": {"50 to 150 °C": "no growth of Mo3Si, with solid Si3N4 favoured", "175 to 200 °C": "unlimited growth, off the film's composition, with solid Si3N4 favoured", "225 to 250 °C": "unlimited growth, off the film's composition, with solid C favoured; the precursor by itself deposits more if its residues can form MoC", "275 to 400 °C": "unlimited growth, off the film's composition, with solid C favoured; the precursor by itself deposits more if its residues can form Mo2C", "425 to 625 °C": "unlimited growth, off the film's composition, with solid C favoured; the precursor by itself deposits more if its residues can form MoC", "650 °C": "unlimited growth, off the film's composition, with solid C favoured; a dose converts or removes nearly all of the main solid within reach, so the amounts may depend on that assumed depth; the precursor by itself deposits more if its residues can form MoC"}, "°C": [100, 150, 200, 250, 300, 350, 400], "Mo in a cycle": [0.049, 0.11, 2.4, 1.5, 1.4, 1.9, 3.3], "Si in a cycle": [0.097, 0.23, 4.7, 3.1, 2.8, 3.9, 6.5], "Mo from the precursor alone, with no sink for its carbon": [0.085, 0.082, 1.3, 1.2, 0.95, 1.2, 1.9], "the same if its residues can form solids": [0.087, 0.1, 1.4, 2.0, 7.5, 23, 78], "Mo from the precursor alone, if its residues can form solids, and its carbon graphite, with no barrier": [0.23, 8.9, 160, 1500, 7600, 33000, 120000], "still_changing_in_the_last_cycle": "100 to 175 °C", "earlier_cycles_that_did_grow_where_the_last_doesn't,_if_ten_or_more": {"100 °C": 24, "125 °C": 13, "150 °C": 72}, "C left in broken ligands by its first dose": [4.8, 8.2, 10, 15, 14, 14, 14], "at_150_°C_where_the_cycles_give_no_growth": {"left_on_each_nm2": {"Si*": 15, "C2*": 5.6, "N*": 4.1}, "most_limiting_step": "Mo(CH3NCH2)(N(CH3)2)* → Mo(N(CH3)2)* + CH3NCH2*, in the dose and purge of Mo(N(CH3)2)4. Its barrier on the bare face is 1.17 eV. Made ten times faster both ways, it raises the growth a few cycles later from 0.1 to 0.39, the most of 22 tried that pile up no residue. Over the last 20 of 200 more cycles the mean growth is 0.21 with that haste, and 0.037 without."}}, "RPBE": {"outcomes": {"50 to 650 °C": "no growth of Mo3Si"}, "°C": [100, 150, 200, 250, 300, 350, 400], "Mo in a cycle": [0, 0, 0, 0, 0, 0, 0], "Si in a cycle": [0, 0, 0, 0, 0, 0, 0], "Mo from the precursor alone, with no sink for its carbon": [0, 0, 0, 0, 0, 0, 0], "Mo from the precursor alone, if its residues can form solids, and its carbon graphite, with no barrier": [0, 0, 0, 0, 0, 0, 0], "C left in broken ligands by its first dose": [0, 0, 0, 0, 0, 0, 0], "at_400_°C_where_the_cycles_give_no_growth": {"left_on_each_nm2": {"Si*": 12}, "most_limiting_step": "Mo(N(CH3)2)4* → Mo(N(CH3)2)3* + N(CH3)2*, in the dose and purge of Mo(N(CH3)2)4. Its barrier on the bare face is 0.52 eV. Made ten times faster both ways, it raises the growth a few cycles later from 0.00078 to 0.0078, the most of 19 tried that pile up no residue. Over the last 20 of 200 more cycles the mean growth is 0.0078 with that haste, and 0.00078 without."}}, "rev-vdW-DF2, if every adsorbate crowds every other": {"50 °C": "no growth of Mo3Si, with solid C favoured", "75 °C": "no growth of Mo3Si, with solid Si3N4 favoured", "100 °C": "no growth of Mo3Si", "125 °C": "no growth of Mo3Si, with solid Si3N4 favoured; the precursor by itself deposits more if its residues can form MoN", "150 °C": "no growth of Mo3Si, with solid Si3N4 favoured; the precursor by itself deposits more if its residues can form Mo2N", "175 to 200 °C": "no growth of Mo3Si, with solid Si3N4 favoured", "225 to 275 °C": "no growth of Mo3Si; the precursor by itself deposits more if its residues can form MoC", "300 to 400 °C": "no growth of Mo3Si; the precursor by itself deposits more if its residues can form Mo2C", "425 °C": "no growth of Mo3Si; the precursor by itself deposits more if its residues can form MoC", "450 °C": "the equations couldn't be integrated", "475 to 650 °C": "no growth of Mo3Si; the precursor by itself deposits more if its residues can form MoC"}}, "one_simulated_cycle": {"about": "Cycle 100 of rev-vdW-DF2's simulation at 150 °C, on each nm². Only the largest amounts are given.", "doses": [{"dose": "Mo(N(CH3)2)4", "gases_given_off_less_taken_up": {"CH3NCH2(g)": 1.3, "H2(g)": 0.65, "Mo(N(CH3)2)4(g)": -0.32}, "left_after_its_purge": {"Si*": 15, "C2*": 5.3, "N*": 3.9}, "change_in_solids": {"MoSi2(s)": 0.32}}, {"dose": "Si3H8", "gases_given_off_less_taken_up": {"H2(g)": 0.85, "Si3H8(g)": -0.21}, "left_after_its_purge": {"Si*": 16, "C2*": 5.3, "N*": 3.9}, "change_in_solids": {}}]}, "simulated_window_up_to_400_°C": {"rev-vdW-DF2": "none", "r²SCAN+rVV10": "none", "optB88-vdW": "none", "RPBE": "none", "agreement": "No functional has one.", "rev-vdW-DF2, if every adsorbate crowds every other": "none"}}